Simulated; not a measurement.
{"formula": "CaCu2Ga3", "space_group": "P6/mmm", "property": "electric field gradients and quadrupole couplings", "method": {"name": "r²SCAN", "program": "dft", "known_error": "In our tests on 74 crystals, 83 quadrupole couplings of various elements lay typically 10% from the measured ones, and within 25% four times in five, though small ones can be far off."}, "notes": ["The gradients are for atoms at rest. Vzz is the tensor's principal value of largest size. A coupling is the size of eQVzz/h, for the isotope's tabulated quadrupole moment Q (Stone, IAEA, INDC(NDS)-0833, 2021)."], "caution": "Some of these results are doubtful; see the notes after them.", "values": {"sites": {"Ca": {"Vzz_1e21_V_per_m2": 1.71, "asymmetry": 0.0, "isotope": "43Ca", "quadrupole_coupling_size_MHz": 1.69, "highest_NQR_line_MHz": 0.361}, "Cu": {"Vzz_1e21_V_per_m2": -0.33, "asymmetry": 0.0, "Vzz_axis": "along c", "isotope": "63Cu", "quadrupole_coupling_size_MHz": 1.75, "highest_NQR_line_MHz": 0.877}, "Ga": {"Vzz_1e21_V_per_m2": -4.82, "asymmetry": 0.15, "isotope": "69Ga", "quadrupole_coupling_size_MHz": 19.9, "highest_NQR_line_MHz": 10.0}}}, "structure": {"cell": {"a": 5.325, "c": 4.042}, "sites": [["Ca", "1a", 0, 0, 0], ["Cu", "2c", "1/3", "2/3", 0], ["Ga", "3g", 0.5, 0, 0.5]], "relaxed_in": "r²SCAN", "starting_structure": "a calculated one from the Alexandria database"}, "ground_state": {"method": "r²SCAN", "program": "dft", "energy_above_hull_meV_per_atom": 18, "magnetic_order": "none"}, "notes_on_the_results": {"notes": ["At Cu, a coarser mesh of k-points changes the gradient by 24%.", "By Löwdin's projections, Cu's d orbitals hold 9.71 electrons, and dxy + dx²−y² − (dxz + dyz)/2 − dz² is +0.06, with z along the axis of Vzz. These counts move charge from anions to cations, so they compare only between sites with like neighbours, and to about 0.03 electron. A positive imbalance makes Vzz more positive, but uneven p orbitals, which aren't counted, often outweigh it.", "At Ca and Ga, a coarser mesh of k-points may change the gradient by up to a quarter, or by 0.04 × 10²¹ V/m² where it is small."]}, "run_times": {"this_property": ["r²SCAN single point with electric field gradients (6 atoms, 5,120 k-points): 11 s on 16 vCPUs (AMD EPYC).", "r²SCAN single point with electric field gradients (6 atoms, 2,304 k-points): 24 s on 4 vCPUs (AMD EPYC).", "r²SCAN single point (6 atoms, 1,200 k-points): 14 s on 4 vCPUs (AMD EPYC).", "Together these used 5.5 vCPU-minutes."]}}